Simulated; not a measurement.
{"material": "Pnma SrRuO₃(010) on P4₂/n Zr₃Ge(100)", "family": "joints between two conductors", "design": {"substrate": "Zr3Ge", "film": "SrRuO3", "fit": 1}, "method": "One abrupt interface between two stoichiometric slabs in vacuum, at 0 K, with the film strained to the substrate. Indices are on the axes of each space group's standard setting. Each crystal was relaxed beforehand in r²SCAN+rVV10 in VASP. The learned potential PET-MAD ranked its faces and endings, and with D3 chose the arrangement, and but for magnetic metals and some other magnets set the film's thinning and inner displacements and each slab's far face, which DFT holds as they are. r²SCAN+rVV10 in our DFT code (PAW, 480 eV, dipole correction) relaxed up to 6 Å on each side of the interface, and the same atoms of each slab alone, for up to three pairs of endings. The values are those of the pair with the highest work of separation less the cost of its two cuts, which is the potential's less what the bare slabs gain in DFT.", "check_against_measurements": {"summary": "The works were compared with published values for 30 pairs. The 6 pairs of solid elements, whose values rest on estimated surface energies, were 0.27 J/m² off (root mean square), but the 24 of a metal on a carbide, nitride or boride, mostly measured as liquid drops and then raised by 28% (the median by which the solid metals' calculated surface energies exceed their liquids' measured surface tensions), were 1.3 J/m² too high on average, and their differences hardly beat predicting none (1.15 against 1.26 J/m²). The work functions of 41 faces, nearly all of elements, were 0.31 eV off, and 0.11 eV too low on average. Works between other compounds, and the distance, are unchecked. About a fifth of the library was added after this comparison: most of its magnets, ordered alloys and semimetals, every crystal of over 24 atoms, and those with Pr, Nd or a noble gas.", "properties": {"work of separation": {"bar": "missed, with an error in a change of 1.18 J/m², against a bar of 0.45 and 1.44 for predicting no change", "least_change_taken_as_resolved": "1.45 J/m²"}, "contact potential": {"bar": "missed, with an error in a change of 0.41 eV, against a bar of 0.30 and 0.82 for predicting no change", "least_change_taken_as_resolved": "0.45 eV"}}}, "warnings": ["Only those faces of Zr₃Ge that have small cells were tried, so it may have one of lower energy.", "Nothing tests how far the two crystals would react in time, or whether this interface could be grown. Other faces, endings or oxygen contents can give very different values."], "substrate": {"formula": "Zr3Ge", "space_group": "P4_2/n", "lattice_lengths_A": [11.079, 11.079, 5.46], "face": "(100)", "cells_in_the_ending": 1, "outer_planes_before_relaxing": "Zr₂, Zr at 0.6 Å, ZrGe at 1.2 Å, Zr at 1.5 Å", "on_the_relaxed_bare_face": "each element's outermost atom lies at a depth of 0.0 Å for Zr and 1.0 Å for Ge", "bare_work_function_eV": 3.45}, "film": {"formula": "SrRuO3", "space_group": "Pnma", "lattice_lengths_A": [5.531, 7.848, 5.568], "face": "(010)", "cells_in_the_ending": 1, "outer_planes_before_relaxing": "Ru₂O₂, O₂ at 0.5 Å, Sr₂O₂ at 2.2 Å", "on_the_relaxed_bare_face": "each element's outermost atom lies at a depth of 0.0 Å for O, 0.3 Å for Ru and 2.1 Å for Sr", "note": "The lattice lengths are the unstrained crystal's, and the bare levels the strained film's.", "bare_work_function_eV": 4.77}, "fit": "2 cells of SrRuO₃(010) on 1 of Zr₃Ge(100), with [100] along [001], in 60.5 Å² and 108 atoms; the film is strained by −0.5% and −1.3% in the plane and +1.0% along its normal", "values": {"work_of_separation_J_per_m2": 5.85, "shortest_distance_across_A": 2.0, "contact_potential_eV": 1.32}, "standard_errors": {"work_of_separation_J_per_m2": 0.03, "contact_potential_eV": 0.07, "shortest_distance_across_A": 0.02}, "definitions": {"work_of_separation_J_per_m2": "The energy to part the interface into two relaxed slabs, with the film still strained.", "shortest_distance_across_A": "The shortest distance between an atom of the substrate and one of the film.", "contact_potential_eV": "The film's work function less the substrate's, on the bare faces that join.", "standard_errors": "Rough allowances for tied endings, a field in a slab, charge in r²SCAN's bands or a semimetal's gap on the k-mesh. They aren't statistical, and leave out the method's own error."}, "search": ["the learned potential PET-MAD, with D3's dispersion, relaxed 96 placings of 6 pairs of endings, and has a work of separation of 5.13 J/m² for this one", "Zr₃Ge ends, before relaxing and in one cell of its face, in Zr₂, Zr at 0.6 Å, ZrGe at 1.2 Å, Zr at 1.5 Å", "SrRuO₃ ends, before relaxing and in one cell of its face, in Ru₂O₂, O₂ at 0.5 Å, Sr₂O₂ at 2.2 Å", "in the search, ferromagnetic SrRuO₃ kept its bulk's structure throughout"], "other_endings": ["in the same DFT with Zr₃Ge ending in ZrGe, Zr₂ at 0.7 Å, Zr at 1.3 Å, ZrGe at 1.8 Å, which ranks 0.03 J/m² behind: contact potential +1.19 eV and work of separation 5.80 J/m², with a bare work function of 3.58 eV for Zr₃Ge and O–Zr nearest across (its joined cell's furthest atom, of O, moved 1.45 Å; less sure, for a rearranged joined cell)", "in the same DFT with Zr₃Ge ending in ZrGe, ZrGe at 0.8 Å, Zr₂ at 1.5 Å, Zr at 2.0 Å, which ranks 0.48 J/m² behind: contact potential +0.96 eV and work of separation 5.37 J/m², with a bare work function of 3.81 eV for Zr₃Ge and O–Zr nearest across (its joined cell's furthest atom, of Ge, moved 2.23 Å; less sure, for a rearranged joined cell)", "another pair of endings ties with the first, in this ranking or in the potential's alone, so its values could have come first"], "bonding": "shortest distance across 2.00 Å (O–Zr, the film's atom first); contacts within 1.17 times their covalent radii and 0.7 Å of both atoms' shortest: O–Zr 18.2 per nm² at 2.00–2.40 Å, Ru–Ge 1.7 per nm² at 2.49 Å, Ru–Zr 11.6 per nm² at 2.52–2.96 Å", "structure": {"cell_A": [[5.46, 0.0, 0.0], [0.0, 11.079, 0.0], [0.0, 0.0, 40.32]], "symbols": "Ge Zr Zr Ge Zr Zr Zr Zr Ge Zr Zr Ge Zr Zr Zr Zr Ge Zr Zr Ge Zr Zr Zr Zr Ge Zr Zr Ge Zr Zr Zr Zr Ge Zr Zr Ge Zr Zr Zr Zr Ge Zr Zr Ge Zr Zr Zr Zr Sr Sr O O O O Ru Ru O O Sr Sr O O O O Ru Ru O O Sr Sr O O O O Ru Ru O O Sr Sr O O O O Ru Ru O O Sr Sr O O O O Ru Ru O O Sr Sr O O O O Ru Ru O O", "substrate_atoms": 48, "positions_from_the_learned_potential_A": [[1.36, 7.91, 6.67], [4.04, 7.18, 6.8], [4.01, 4.0, 7.31], [1.19, 3.24, 7.36], [2.56, 9.99, 7.99], [5.39, 0.95, 8.27], [1.45, 5.77, 8.38], [5.38, 8.69, 9.0], [4.24, 5.98, 9.21], [2.7, 2.03, 9.32], [0.01, 3.51, 10.1], [3.91, 10.66, 10.25], [2.72, 7.94, 10.43], [1.23, 10.8, 10.93], [2.87, 4.63, 11.3], [0.16, 6.7, 11.58], [1.57, 2.27, 12.03], [4.25, 1.55, 12.19], [4.25, 9.53, 12.79], [1.57, 8.81, 12.95], [0.18, 4.36, 13.4], [2.91, 6.45, 13.67], [1.21, 0.3, 14.04], [2.77, 3.15, 14.49], [3.89, 0.46, 14.76], [0.04, 7.54, 14.88], [2.69, 9.08, 15.64], [4.3, 5.08, 15.76], [5.42, 2.39, 16.03], [1.52, 5.24, 16.48], [5.28, 10.17, 16.85], [2.55, 1.18, 17.12], [1.17, 7.82, 17.62], [3.97, 7.1, 17.76], [3.93, 3.97, 18.33], [1.15, 3.27, 18.46], [2.63, 9.9, 18.87], [5.28, 0.89, 19.17], [1.55, 5.82, 19.6], [0.09, 8.83, 20.23], [4.34, 5.94, 20.25], [2.59, 1.86, 20.31], [0.04, 3.3, 21.16], [3.71, 10.7, 21.26], [2.85, 8.03, 21.59], [0.58, 0.46, 22.52], [2.96, 4.32, 22.33], [0.42, 6.19, 22.53], [3.32, 3.77, 33.65], [0.59, 6.51, 33.65], [0.73, 3.45, 33.65], [3.46, 1.29, 33.65], [1.92, 5.3, 31.9], [4.65, 4.98, 31.9], [3.44, 6.53, 31.67], [0.71, 3.76, 31.67], [4.97, 2.21, 31.44], [2.24, 2.53, 31.44], [3.57, 3.74, 29.69], [0.84, 1.0, 29.69], [0.69, 4.06, 29.69], [3.42, 6.22, 29.69], [2.24, 2.53, 27.93], [4.97, 2.21, 27.93], [0.71, 3.76, 27.71], [3.44, 6.53, 27.71], [4.65, 4.98, 27.48], [1.92, 5.3, 27.48], [3.32, 3.77, 25.72], [0.59, 6.51, 25.72], [0.73, 3.45, 25.72], [3.46, 1.29, 25.72], [1.92, 5.3, 23.97], [4.65, 4.98, 23.97], [3.44, 6.53, 23.74], [0.71, 3.76, 23.74], [4.97, 2.21, 23.52], [2.24, 2.53, 23.52], [3.32, 9.31, 33.65], [0.59, 0.97, 33.65], [0.73, 8.99, 33.65], [3.46, 6.83, 33.65], [1.92, 10.84, 31.9], [4.65, 10.52, 31.9], [3.44, 0.99, 31.67], [0.71, 9.3, 31.67], [4.97, 7.75, 31.44], [2.24, 8.07, 31.44], [3.57, 9.28, 29.69], [0.84, 6.54, 29.69], [0.69, 9.6, 29.69], [3.42, 0.68, 29.69], [2.24, 8.07, 27.93], [4.97, 7.75, 27.93], [0.71, 9.3, 27.71], [3.44, 0.99, 27.71], [4.65, 10.52, 27.48], [1.92, 10.84, 27.48], [3.32, 9.31, 25.72], [0.59, 0.97, 25.72], [0.73, 8.99, 25.72], [3.46, 6.83, 25.72], [1.92, 10.84, 23.97], [4.65, 10.52, 23.97], [3.44, 0.99, 23.74], [0.71, 9.3, 23.74], [4.97, 7.75, 23.52], [2.24, 8.07, 23.52]], "relaxed_positions_A": [[1.36, 7.91, 6.67], [4.04, 7.18, 6.8], [4.01, 4.0, 7.31], [1.19, 3.24, 7.36], [2.56, 9.99, 7.99], [5.39, 0.95, 8.27], [1.45, 5.77, 8.38], [5.38, 8.69, 9.0], [4.24, 5.98, 9.21], [2.7, 2.03, 9.32], [0.01, 3.51, 10.1], [3.91, 10.66, 10.25], [2.72, 7.94, 10.43], [1.23, 10.8, 10.93], [2.87, 4.63, 11.3], [0.16, 6.7, 11.58], [1.57, 2.27, 12.03], [4.25, 1.55, 12.19], [4.25, 9.53, 12.79], [1.57, 8.81, 12.95], [0.18, 4.36, 13.4], [2.91, 6.45, 13.67], [1.21, 0.3, 14.04], [2.77, 3.15, 14.49], [3.89, 0.46, 14.76], [0.04, 7.54, 14.88], [2.69, 9.08, 15.64], [4.3, 5.08, 15.76], [5.42, 2.39, 16.03], [1.52, 5.24, 16.48], [5.28, 10.17, 16.85], [2.55, 1.18, 17.12], [1.14, 7.79, 17.59], [3.93, 7.1, 17.76], [3.92, 3.96, 18.29], [1.16, 3.27, 18.47], [2.53, 9.89, 18.82], [5.22, 0.9, 19.04], [1.49, 5.84, 19.56], [0.11, 8.71, 20.25], [4.28, 5.94, 20.26], [2.66, 1.82, 20.32], [0.04, 3.23, 21.13], [3.76, 10.56, 21.09], [2.79, 7.97, 21.67], [0.68, 0.24, 22.26], [2.98, 4.45, 22.45], [0.28, 6.3, 22.67], [3.32, 3.77, 33.82], [0.59, 6.5, 33.82], [0.74, 3.45, 33.82], [3.47, 1.29, 33.82], [1.92, 5.3, 32.07], [4.65, 4.97, 32.07], [3.45, 6.52, 31.84], [0.72, 3.75, 31.84], [4.97, 2.21, 31.61], [2.24, 2.53, 31.61], [3.57, 3.73, 29.86], [0.84, 1.0, 29.86], [0.7, 4.06, 29.86], [3.43, 6.21, 29.86], [2.26, 2.55, 28.11], [4.98, 2.18, 28.12], [0.7, 3.72, 27.85], [3.43, 6.54, 27.88], [4.63, 4.96, 27.63], [1.91, 5.28, 27.68], [3.3, 3.67, 25.94], [0.61, 6.62, 26.11], [0.7, 3.39, 25.94], [3.48, 1.18, 25.97], [1.63, 5.53, 24.1], [4.4, 4.79, 23.98], [3.36, 6.61, 23.84], [0.69, 3.77, 23.56], [5.27, 2.05, 22.89], [2.48, 2.75, 23.53], [3.32, 9.31, 33.82], [0.59, 0.96, 33.82], [0.74, 8.98, 33.82], [3.47, 6.83, 33.82], [1.92, 10.84, 32.07], [4.65, 10.51, 32.07], [3.45, 0.98, 31.84], [0.72, 9.29, 31.84], [4.97, 7.74, 31.61], [2.24, 8.07, 31.61], [3.57, 9.27, 29.86], [0.84, 6.54, 29.86], [0.7, 9.6, 29.86], [3.43, 0.68, 29.86], [2.22, 8.07, 28.15], [4.98, 7.75, 28.13], [0.72, 9.32, 27.87], [3.45, 0.98, 27.86], [4.6, 10.48, 27.68], [1.87, 10.91, 27.69], [3.41, 9.5, 25.69], [0.62, 0.89, 25.8], [0.78, 9.17, 25.94], [3.38, 6.89, 26.01], [1.93, 10.94, 23.8], [4.78, 10.67, 23.81], [3.44, 0.99, 23.05], [0.78, 9.15, 23.54], [5.1, 7.6, 24.05], [2.6, 8.41, 23.64]], "largest_force_eV_per_A": 0.061}, "run_times": ["structure search with the learned potential PET-MAD and D3 (108 atoms): 404 s on 16 vCPUs (AMD EPYC).", "r²SCAN+rVV10 relaxation of a slab in our DFT code, 9 runs (48 to 108 atoms): 146 to 4,008 s each on 16 vCPUs (Intel Xeon).", "r²SCAN+rVV10 single point of a slab in our DFT code, 3 runs (108 atoms): 994 to 1,288 s each on 60 vCPUs (AMD EPYC, Intel Xeon).", "r²SCAN+rVV10 single point of a slab in our DFT code, 4 runs (48 to 60 atoms): 89 to 212 s each on 16 vCPUs (Intel Xeon)."]}